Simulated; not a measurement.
{"film": "amorphous SiOₓ with x = 1.5", "guest": "Cu", "charge": "0", "method": "Plane-wave PAW DFT in our DFT code, at Γ, in fixed periodic cells with one added atom of the guest. Many starts were proposed by a learned potential, and r²SCAN found every structure here, with a cutoff of 330 eV, coarse grids and a held total spin. Energies are single points at those structures, with a free spin and the program's search for lower electronic states, in r²SCAN, r²SCAN+rVV10 and PBEsol at 570 eV, and in HSE06 and DD-PBE0 at 510 eV. (The cutoffs are smooth, and the program's warnings quote their upper ends, 10% higher.) Another method may prefer another site, spin or path than r²SCAN's. DD-PBE0 is PBE0 with 1/ε∞ of exact exchange, here 0.39. A full shell with a wide gap was tested for a magnetic state only in r²SCAN. There is no spin–orbit coupling, and no thermal or zero-point term. A cell's highest filled and lowest empty Kohn–Sham levels are given where they lie at the guest, shifted for its images, which can put them outside the gap.", "cells": "The film is modelled by 5 periodic cells, with no surface, which were chosen from 12 for a low energy and a wide gap. Each was built from chosen groups, with no dangling bond, by Wooten, Winer and Weaire's bond switching on our own rough springs, at a chosen 2.2 g/cm³, so its chemistry is assumed, and a deposited film has more defects. The learned potential PET-MAD-S 1.6 then relaxed each, with or without a brief anneal, and kept whichever of 60 or more local disturbances lowered it, and r²SCAN+rVV10 relaxed it to zero stress. This record uses 2 of them.", "check_against_measurements": "This film and charge haven't been checked. In the method's main check, which it missed, singly charged ions' barriers in SiO₂ and As₂Se₃ were about a quarter too low. Six looser comparisons were from 56% too low to 31% too high, and four disputed or doubtful measurements were missed by factors of 2 to 9.", "known_errors": "Cells' barriers scatter by a median 21% of their mean. A missed chain leaves a barrier too high, and a missed site too low. Searched twice as hard from another seed, 11 barriers under 2.8 eV moved by a mean of 7% (37% at worst). Higher ones are usually too high: 11 moved by a mean of 12% (39% at worst), mostly downwards. The RPA, at r²SCAN's structures, differed from 113 full shells' barriers by a mean of 4%, and VASP's r²SCAN from 14 barriers by 1%. In cells four times as large, 9 barriers at charge +1 moved by a mean of 1.4%, and 3 other saddles weren't found again. Real films have rarer and deeper traps, and other defects, than a few small cells do.", "film_alone": {"atoms_in_a_cell": {"Si": 44, "O": 66}, "density_g_per_cm3": 2.22, "r²SCAN_permittivity_at_Γ_as_a_median_of_three_cells": {"static": 4.45, "optical": 2.58}, "gap_at_Γ_eV": {"r²SCAN": 3.25, "r²SCAN+rVV10": 3.2, "PBEsol": 2.83, "HSE06": 4.02, "DD-PBE0": 5.84}}, "definitions": "A cell's barrier is the highest top on the lowest chain of hops found that takes the guest from its lowest site to a site at least 10 Å away, and counts from the lowest site. The search, in r²SCAN, pulled the guest from the low sites in many directions, ran elastic bands between some of them, converged the saddles that mattered, and relaxed to both sides of each. The other methods were run only at the first site and r²SCAN's one or two highest tops, so they can miss their own highest. It's that atom's own barrier, with no field and no other defect. The charge is the whole cell's, and the barrier has no correction for its images. The film's strain energy is that of its atoms as they stand, with the guest taken away, over the untouched film. Its lasting change compares the last site with the first, each emptied and relaxed. Two of the film's atoms count as bonded up to 0.33 Å over their covalent radii's sum, unless both are Si, Ge, B or P and they share two or more N, O or C neighbours. A bond is listed as broken or made only if their distance also changes by over 0.5 Å, and a metal's contacts with metals, Si or Ge aren't listed.", "this_charge's_mean_energy_over_the_stablest_at_mid-gap_eV": {"r²SCAN": 0.0, "HSE06": 0.17}, "mean_barrier_eV": {"r²SCAN": 1.13, "r²SCAN+rVV10": 1.11, "PBEsol": 1.15, "HSE06": 1.15, "DD-PBE0": 1.24}, "methods_spread_percent_of_r²SCAN's": 12, "methods_agree_on_the_cells'_order": true, "rates": {"about": "log₁₀ of the rate a second of such a move, from each method's mean barrier, with an assumed prefactor of 10¹³ a second, no field, and the film and the charge unchanged. An error of 0.2 eV is 1.5 powers of ten at 400 °C.", "100 °C": {"r²SCAN": -2.3, "r²SCAN+rVV10": -2.0, "PBEsol": -2.5, "HSE06": -2.5, "DD-PBE0": -3.7, "r²SCAN's_slowest_and_fastest_cells": [-5.2, 0.6]}, "400 °C": {"r²SCAN": 4.5, "r²SCAN+rVV10": 4.7, "PBEsol": 4.4, "HSE06": 4.4, "DD-PBE0": 3.7, "r²SCAN's_slowest_and_fastest_cells": [2.9, 6.1]}}, "by_cell": {"cell 1": {"search": "201 pulls and 14 bands met 61 sites and 14 converged saddles, in 7,326 force calls, until nothing was left to try.", "barrier_eV": {"r²SCAN": 0.92, "r²SCAN+rVV10": 0.92, "PBEsol": 0.94, "HSE06": 1.12, "DD-PBE0": 1.24}, "r²SCAN": {"lowest_site": {"film's_bonds_changed": {"broken": {"Si–Si": 1, "Si–O": 1}, "made": {"Si–O": 1, "Si–Si": 1}}, "neighbours_Å": "O 2.14, Si 2.25, O 2.26, Si 2.77", "cell's_moment_μB": 1.0, "guest's_Hirshfeld_moment_μB": 0.12, "film's_strain_energy_eV": -0.07, "atoms_within_3.6_Å_of_the_guest_xyz": "O -1.46 0.26 1.55; Si 2.09 -0.46 0.71; O -1.12 1.32 -1.45; Si 1.51 1.73 1.54; Si -0.43 1.03 2.64; O 0.30 -2.73 -0.96; Si 1.90 -2.42 -0.68; Si -0.32 1.27 -2.88; O 1.15 2.92 0.46; Si -2.30 2.29 -0.78; O 1.28 1.41 -2.75; Si -3.13 0.43 1.42; O -0.63 -0.18 -3.47; O -3.29 1.32 0.05"}, "highest_top": {"distance_from_the_lowest_site_Å": 3.4, "film's_bonds_changed_since_then": {"broken": {"Si–Si": 1}}, "neighbours_Å": "O 2.01, Si 2.14, Si 2.24, Si 2.39", "cell's_moment_μB": 1.0, "guest's_Hirshfeld_moment_μB": 0.22, "highest_filled_level": {"over_the_film's_valence_edge_eV": 1.17, "share_on_the_guest": 0.25}, "lowest_empty_level": {"over_the_film's_valence_edge_eV": 2.07, "share_on_the_guest": 0.23}, "film's_strain_energy_eV": 1.94, "atoms_within_3.6_Å_of_the_guest_xyz": "O 1.77 -0.11 -0.95; Si -1.61 0.72 1.22; Si -0.77 -2.10 0.13; Si 1.24 -1.72 -1.11; Si 1.60 1.41 -1.64; O 0.09 1.50 -2.25; O -2.10 1.99 0.32; O -0.91 1.21 2.63; Si 0.08 -2.53 2.28; O 0.90 -1.95 -2.69; O -0.22 -1.30 3.34"}, "hops": [{"top_eV": 0.24, "neighbours_at_the_top_Å": "O 2.15, Si 2.21, O 2.25, Si 2.42", "next_site_eV": 0.09, "neighbours_there_Å": "O 2.07, Si 2.24, Si 2.25, Si 2.83", "guest_moves_Å": 1.8, "film's_largest_move_Å": 0.9, "lesser_sites_passed": 1}, {"top_eV": 0.92, "neighbours_at_the_top_Å": "O 2.01, Si 2.14, Si 2.24, Si 2.39", "next_site_eV": 0.74, "neighbours_there_Å": "O 2.14, O 2.17, O 2.53, Si 2.67, Si 2.93", "guest_moves_Å": 3.9, "film's_largest_move_Å": 1.0, "lesser_sites_passed": 2}, {"top_eV": 0.9, "neighbours_at_the_top_Å": "O 2.10, O 2.41", "next_site_eV": 0.46, "neighbours_there_Å": "O 2.13, O 2.19, Si 2.60", "guest_moves_Å": 3.1, "film's_largest_move_Å": 0.4, "lesser_sites_passed": 1}, {"top_eV": 0.88, "neighbours_at_the_top_Å": "Si 2.19, Si 2.23, Si 2.30, O 2.34, Si 2.97", "next_site_eV": 0.58, "neighbours_there_Å": "Si 2.10, Si 2.22, Si 2.24", "guest_moves_Å": 3.3, "film's_largest_move_Å": 0.7, "lesser_sites_passed": 1}], "film's_bonds_changed_at_the_end": {"broken": {"Si–Si": 2}}, "lasting_change_in_the_film_eV": 0.0}}, "cell 2": {"search": "152 pulls and 11 bands met 57 sites and 14 converged saddles, in 6,842 force calls, of which the last 3,738 gained little or nothing.", "barrier_eV": {"r²SCAN": 1.35, "r²SCAN+rVV10": 1.3, "PBEsol": 1.36, "HSE06": 1.19, "DD-PBE0": 1.24}, "r²SCAN": {"lowest_site": {"film's_bonds_changed": {"broken": {"Si–Si": 1, "Si–O": 1}, "made": {"Si–O": 1}}, "neighbours_Å": "O 2.06, Si 2.21, Si 2.27", "cell's_moment_μB": 1.0, "guest's_Hirshfeld_moment_μB": 0.28, "highest_filled_level": {"over_the_film's_valence_edge_eV": 0.78, "share_on_the_guest": 0.3}, "lowest_empty_level": {"over_the_film's_valence_edge_eV": 1.69, "share_on_the_guest": 0.29}, "film's_strain_energy_eV": 1.84, "atoms_within_3.6_Å_of_the_guest_xyz": "O 0.37 -1.14 -1.68; Si 0.72 1.41 1.54; Si -2.18 -0.26 0.57; Si 1.70 -2.03 -1.17; Si -0.74 -0.43 -2.77; O 1.46 -2.55 0.33; O 0.82 2.84 0.78; Si -1.58 -2.17 1.67; O -0.23 1.09 -2.96; O 2.20 1.04 2.09; Si -2.83 -0.31 -1.64; O -0.18 1.67 2.88; Si 0.58 -2.89 1.65; O 3.00 -1.09 -1.24"}, "highest_top": {"distance_from_the_lowest_site_Å": 5.3, "film's_bonds_changed_since_then": {"made": {"Si–Si": 1}}, "neighbours_Å": "O 2.08", "cell's_moment_μB": 1.0, "guest's_Hirshfeld_moment_μB": 0.54, "highest_filled_level": {"over_the_film's_valence_edge_eV": 1.58, "share_on_the_guest": 0.57}, "film's_strain_energy_eV": -0.42, "atoms_within_3.6_Å_of_the_guest_xyz": "O -0.75 -0.87 -1.73; O -1.37 -2.49 0.24; Si -1.52 0.48 -2.42; O 0.90 2.29 1.53; Si -1.42 -2.31 -1.36; Si 0.32 1.95 -2.39; Si 0.00 3.10 0.45; O 0.52 2.92 -1.08; O -1.56 2.69 0.63; O 1.63 1.00 -2.55; O -0.02 -2.35 2.54; O 3.41 0.77 -0.57"}, "hops": [{"top_eV": 1.35, "neighbours_at_the_top_Å": "O 2.08", "next_site_eV": 0.88, "neighbours_there_Å": "O 1.97, Si 2.14, Si 2.28", "guest_moves_Å": 7.3, "film's_largest_move_Å": 1.5, "lesser_sites_passed": 5}, {"top_eV": 1.07, "neighbours_at_the_top_Å": "Si 2.20, Si 2.22, O 2.39, Si 2.56, Si 2.84", "next_site_eV": 0.64, "neighbours_there_Å": "Si 2.21, Si 2.22, Si 2.34, Si 2.36, Si 2.74", "guest_moves_Å": 2.2, "film's_largest_move_Å": 1.1}, {"top_eV": 1.13, "neighbours_at_the_top_Å": "Si 2.18, Si 2.28, O 2.39, O 2.53, Si 2.66, Si 2.77", "next_site_eV": 0.52, "neighbours_there_Å": "O 2.19, O 2.33, Si 2.38, O 2.51, Si 2.69, Si 2.98", "guest_moves_Å": 2.1, "film's_largest_move_Å": 0.9, "lesser_sites_passed": 1}, {"top_eV": 1.31, "neighbours_at_the_top_Å": "O 2.17, O 2.41, Si 2.46, Si 2.75, Si 2.96", "next_site_eV": 1.1, "neighbours_there_Å": "O 2.24, Si 2.46, Si 2.75", "guest_moves_Å": 3.4, "film's_largest_move_Å": 0.2}], "film's_bonds_changed_at_the_end": {"made": {"Si–Si": 1}}, "lasting_change_in_the_film_eV": 0.0}}}, "run_times": ["further relaxations at one charge, in r²SCAN at the searches' cutoff, in our DFT code, 2 runs (111 atoms): 119 to 143 s each on one H200.", "a stretch of the search for hops, in r²SCAN at the searches' cutoff, in our DFT code, 2 runs (111 atoms): 1,220 to 1,341 s each on one H200.", "single points in r²SCAN, with the search for lower states, in our DFT code, 8 runs (110 to 111 atoms): 156 to 724 s each on 8 vCPUs (AMD EPYC).", "single points in r²SCAN, then r²SCAN+rVV10, then PBEsol, with the search for lower states, in our DFT code, 6 runs (111 atoms): 213 to 361 s each on 8 vCPUs (AMD EPYC, Intel Xeon).", "single points in HSE06, then DD-PBE0, with the search for lower states, in our DFT code, 6 runs (111 atoms): 23 to 53 s each on one H200.", "relaxations of the film with the guest taken out, in r²SCAN at the searches' cutoff, in our DFT code, 2 runs (110 atoms): 252 to 292 s each on 4 vCPUs (AMD EPYC)."]}